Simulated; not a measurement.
{"property": "binding of a point defect to a dislocation", "host": "GaP", "host_structure": "zinc-blende", "dislocation": "perfect 60° dislocation", "burgers_vector": "1/2⟨110⟩, 3.86 Å long", "line": "⟨110⟩", "glide_plane": "{111}", "core": "Ga core", "form": "glide set, with a 5/7 ring and a single period (rings as seen along the line)", "defect": "Bi in place of P", "series": ["Substitutes for P, and its vacancy, at the perfect 60° dislocation (Ga core) in GaP, by defect", "Bi in place of P at the dislocations of GaP, by dislocation"], "definition": "The defect's energy in the perfect crystal less that at its best place found at the core, each over the same cell without it, so that a positive value means attraction. The defect is defined by the atoms added and removed, and may take any shape. The main value has the Fermi level at the middle of each method's own gap, and on each side the charge that HSE06 makes stable there, among those found. The cores' own bands keep their filling.", "cell": "A periodic cell of 576 atoms, 15.4 Å long along the line, has two straight dislocations of opposite sign. Each lies 19 Å from the nearest other, and the cell was strained to cancel its mean stress, except along the line. They were begun undissociated, and the cell is too small for widely split partials. The two cores are chemically unlike, and can carry opposite charges, which shifts each one's electrostatic potential. One dislocation takes the defect.", "method": "Plane-wave PAW DFT in our DFT code, at 0 K, with no vibrations or spin–orbit coupling. Every run has a cutoff of 330 eV (the middle of its fade, and below the program's default for many elements) and Gaussian smearing of 0.01 eV. r²SCAN relaxed the structures, at its own lattice. The values in HSE06 and a dielectric-dependent r²SCAN hybrid (10.7% exact exchange, which is 1/ε∞ in r²SCAN) are single points on those. Each supercell's energy follows our DFT code's search for lower electronic states, magnetic ones included. The reference is a perfect supercell of 576 atoms with the same length along the line. Forces are under 0.02 eV/Å, at the k-point (¼, ¼, ¼). Charged cells have Kumagai and Oba's correction, with r²SCAN's static permittivity (a mean of 11.4), and the two cells are aligned by the potential at the atoms farthest from the cores. A charge counts only where our own test finds its carriers bound to the defect, and not spread through the cell or along a core. A carrier that only a hybrid's own relaxation would trap is missed.", "search": "At the core the learned potential PET-MAD made 57 relaxations, from unlike sites and from random leaps. At each charge of the main search another learned potential relaxed 37 starts. DFT relaxed 18 structures: the lowest of those and some sites picked for their strain or bonding, and at other charges its own lowest and some with a bond opened. The perfect crystal was searched likewise, with 3 in DFT.", "known_errors": "This kind of calculation missed its small check against measurements. In Si, r²SCAN binds neutral O 44% and neutral B 90% more strongly than measured, and neutral Au 53% more weakly, though measurements average over sites. A weaker check of sites, mostly against images of nitride alloys, passed with 9 of 10: in eight cases in GaN, AlN and diamond (four from one experiment) r²SCAN puts the solute on the observed side of the core, as its size alone would, and in GaN it picks the dislocation that gathers more Al, but not the one that gathers more Mg. Binding energies in other hosts, and the charge levels, are unchecked. In 15 repeats, a cell with 1.8 times the atoms changed r²SCAN's binding by 0.025 eV (3%) on average, and by up to 0.08 eV (20%) for a charged dopant in GaAs. In 5, a longer line changed it by 0.016 eV (1%) on average. In 29 random cases, two searches from different seeds, one twice as wide and neither with exchanges of atoms, gave main values within 0.05 eV in 25. For a vacancy and an interstitial in SiC they differed by 0.6 and 0.7 eV (19 and 66%). In 6 cases the energy at some charge differed by over 0.1 eV, so the other charges and the levels are less sure. On 67 bindings in 14 semiconductors, r²SCAN in VASP differed by 0.024 eV (2%) on average, and at most by 0.18 eV (43%), for Cu in InP. That leaves out five in which VASP ended in another spin state, and those in which it gave no value. In 58 tests of r²SCAN, PBEsol and RPBE on small cells, these settings gave forces within 0.5% of those at 600 eV with the default cores.", "charge": {"at_the_core": 0, "in_the_perfect_crystal": 0}, "binding_energy_eV": {"r²SCAN": 1.21, "HSE06": 1.19, "dielectric-dependent r²SCAN hybrid": 1.23}, "agreement": "All find attraction. They span 0.04 eV, or 3% of their mean size.", "by_charge": {"+2": {"r²SCAN at the core": "leaves holes in a band", "r²SCAN in the perfect crystal": "leaves holes in a band"}, "0": {"r²SCAN at the core": "4 Ga at 2.64–2.77 Å, 0.0 μB", "r²SCAN in the perfect crystal": "4 Ga at 2.60–2.61 Å, 0.0 μB", "binding_eV": {"r²SCAN": 1.21, "HSE06": 1.19}}, "−1": {"r²SCAN at the core": "4 Ga at 2.64–2.78 Å, 1.0 μB", "r²SCAN in the perfect crystal": "not calculated"}, "−2": {"r²SCAN at the core": "4 Ga at 2.65–2.79 Å, 0.0 μB, but not stable while the clean core is neutral, so the core itself may hold these carriers", "r²SCAN in the perfect crystal": "leaves electrons in a band"}}, "charge_levels": {"about": "Transitions between the charges that count, in eV above the perfect crystal's valence edge, so with no shallow, hydrogen-like ones. HSE06 has only the charges that r²SCAN makes stable, or nearly so, in or near its gap, at the core or in the crystal. The core's are given only within the window in which the clean core stays neutral, as judged by the clean array's bands and by opening or forming a bond to trap two carriers, with like trials of one. Here it's narrowed by a deeper trap, which separate runs found by relaxing a guest's charged form without the guest.", "r²SCAN": {"crystal's_gap": 1.85, "in_the_perfect_crystal": "none found", "window": [0.22, 1.11], "at_the_core": "none found", "binding_eV_with_the_Fermi_level_at_the_window's_ends": [1.21, 1.23]}, "HSE06": {"crystal's_gap": 2.23, "in_the_perfect_crystal": "none found", "window": [0.28, 1.47], "at_the_core": {"0/−1": 1.42}, "binding_eV_with_the_Fermi_level_at_the_window's_ends": [1.19, 1.24]}}, "by_place": {"about": "r²SCAN's binding at each unlike place that it relaxed, with the charge 0 there and in the perfect crystal.", "columns": ["x from the core's middle (Å)", "y", "the clean site's volume (% over the crystal's)", "nearest atoms", "binding (eV)"], "rows": [[0.0, -3.0, 15.8, "4 Ga at 2.64–2.77 Å", 1.21], [-3.7, -3.3, 4.0, "4 Ga at 2.63–2.69 Å", 0.54], [3.5, -3.3, 4.0, "4 Ga at 2.62–2.71 Å", 0.52], [-2.1, -0.3, 1.7, "4 Ga at 2.55–2.68 Å", 0.19], [8.8, -9.7, 0.2, "4 Ga at 2.61 Å", 0.03, "between the dislocations"], [-0.1, -3.0, 15.8, "4 Ga at 2.63–2.75 Å", -0.06], [-0.5, 2.8, -5.8, "5 Ga at 2.58–3.17 Å", -0.31]]}, "structures_in_r²SCAN": {"about": "Of the main states. Atoms are given in Å from the guest, with z along the line, and at the core y normal to {111}. The crystal's nearest neighbours are 2.36 Å apart. A Löwdin charge depends on its basis, and suits only a comparison of the two places.", "clean_core": {"period_ang": 3.86, "in_7.71_ang_of_line": {"rings_of_3_4_5_or_7_atoms": {"5": 2, "7": 6}, "atoms_without_their_four_usual_neighbours": {"Ga bonded to 1 Ga and 2 P": 2, "Ga bonded to 1 Ga and 3 P": 2}}, "shortest_and_longest_bonds_ang": {"Ga–P": [2.28, 2.56], "Ga–Ga": [2.41, 2.41]}, "least_and_greatest_bond_angle_deg": [93, 143]}, "at_the_core": {"ang_from_the_core's_middle": 3.0, "side": "away from the extra half-plane (stretched)", "clean_site's_Voronoi_volume_percent_over_the_crystal's": 15.8, "clean_site's_neighbours": {"Ga": 4}, "electron's_potential_energy_at_the_clean_site_over_the_far_atoms'_eV": -0.42, "nearest_atoms": "4 Ga at 2.64–2.77 Å", "ang_off_its_site": 0.12, "host_atoms_that_moved_over_0.3_bonds": 0, "Lowdin_charge_e": 0.16, "moment_added_to_the_cell_muB": 0.0, "atoms": ["Bi 0.00 0.00 0.00", "Ga -1.53 0.62 2.06", "Ga -1.55 0.64 -2.15", "Ga -0.10 -2.73 0.13", "Ga 2.67 0.65 0.36", "P -0.09 -0.08 -3.87", "P 3.56 -0.29 -1.61", "P -0.08 -0.08 3.94", "P -2.12 2.92 1.61", "P 1.05 -3.46 -1.80", "P -3.72 -0.30 1.87", "P 1.05 -3.45 2.11", "P -2.38 -3.48 0.06"]}, "in_the_perfect_crystal": {"nearest_atoms": "4 Ga at 2.60–2.61 Å", "ang_off_its_site": 0.0, "host_atoms_that_moved_over_0.3_bonds": 0, "Lowdin_charge_e": 0.19, "moment_added_to_the_cell_muB": 0.0, "relaxation_volume_from_the_cell's_pressure_ang3": 18.2, "atoms": ["Bi 0.00 0.00 0.00", "Ga -1.23 0.87 -2.12", "Ga -1.23 0.87 2.12", "Ga 2.46 0.87 0.00", "Ga 0.00 -2.61 0.00", "P 0.00 0.00 3.91", "P 0.00 0.00 -3.91", "P 1.13 -3.21 1.96", "P 1.13 -3.21 -1.96", "P 3.40 0.00 1.96", "P 3.40 0.00 -1.96", "P -2.27 -3.21 0.00", "P 2.27 3.21 0.00", "P -1.14 3.21 -1.96", "P -1.14 3.21 1.96", "P -3.40 0.00 1.96", "P -3.40 0.00 -1.96"]}}, "run_times": ["r²SCAN relaxation of the host alone in the dipole's cell, with a search for lower electronic states, in our DFT code (576 atoms): 45 s on one H100.", "a search of a defect's sites and shapes, with the learned potential PET-MAD, 2 runs (576 atoms): 163 to 308 s each on 16 vCPUs (AMD EPYC, AMD EPYC 9755).", "r²SCAN relaxation of the defect in the dipole's cell, with a search for lower electronic states, in our DFT code, 18 runs (576 atoms): 46 to 117 s each on one H100.", "relaxations with a learned potential, and not DFT, 7 runs (576 atoms): 3 to 11 s each on one shared H100.", "r²SCAN relaxation of the host after the guest has left, in the dipole's cell, with a search for lower electronic states, in our DFT code, 3 runs (576 atoms): 52 to 55 s each on one H100.", "HSE06 single point of the defect in the dipole's cell, with a search for lower electronic states, in our DFT code, 3 runs (576 atoms): 89 to 100 s each on one H100.", "HSE06 single point of the host alone in the dipole's cell, with a search for lower electronic states, in our DFT code (576 atoms): 85 s on one H100.", "r²SCAN relaxation of carriers that the clean core traps, in the dipole's cell, with a search for lower electronic states, in our DFT code, 6 runs (576 atoms): 64 to 160 s each on one H100.", "HSE06 single point of carriers that the clean core traps, in the dipole's cell, with a search for lower electronic states, in our DFT code, 2 runs (576 atoms): 90 to 91 s each on one H100.", "dielectric-dependent r²SCAN hybrid single point of the defect in the dipole's cell, with a search for lower electronic states, in our DFT code (576 atoms): 133 s on one H100.", "dielectric-dependent r²SCAN hybrid single point of the host alone in the dipole's cell, with a search for lower electronic states, in our DFT code (576 atoms): 116 s on one H100.", "r²SCAN relaxation of the host alone in the perfect supercell, with a search for lower electronic states, in our DFT code (576 atoms): 35 s on one H200.", "r²SCAN relaxation of the defect in the perfect supercell, with a search for lower electronic states, in our DFT code, 3 runs (576 atoms): 42 to 66 s each on one H100.", "HSE06 single point of the defect in the perfect supercell, with a search for lower electronic states, in our DFT code (576 atoms): 90 s on one H100.", "HSE06 single point of the host alone in the perfect supercell, with a search for lower electronic states, in our DFT code (576 atoms): 79 s on one H200.", "dielectric-dependent r²SCAN hybrid single point of the defect in the perfect supercell, with a search for lower electronic states, in our DFT code (576 atoms): 123 s on one H100.", "dielectric-dependent r²SCAN hybrid single point of the host alone in the perfect supercell, with a search for lower electronic states, in our DFT code (576 atoms): 112 s on one H200."]}